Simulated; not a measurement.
{"formula": "Ti2TaPt", "space_group": "Ama2", "property": "magnetic ground state among collinear orders", "method": {"name": "r²SCAN", "program": "dft", "known_error": "On metals with no moment on V to Ni or in an f shell in our tests, it told rightly whether a magnet has a net moment or is an antiferromagnet in 4 of 7, gave moments to 7 of 18 that have no magnetic order, and made weak magnets' moments several times too large. Its competing phases and elements may have used any of our builds. Put on one zero, their energies agreed within 0.13 meV per atom in nine of ten, but about one magnetic run in fifty ended in another state."}, "notes": ["The moments are spins alone, and a site's is that within a sphere whose radius is about 0.4 of its atom's shortest bond.", "A label such as Ti1 counts that element's sites, in the structure's order.", "The values with spin–orbit coupling rest on a further run, with no atom moved and the spins started along c. All the others leave it out."], "caution": "Some of these results are doubtful; see the notes after them.", "structure": {"cell": {"a": 5.056, "b": 7.178, "c": 7.163}, "sites": [["Ti", "4a", 0, 0, 0], ["Ti", "4b", 0.25, 0.1234, 0.3703], ["Ta", "4b", 0.25, 0.3742, 0.1197], ["Pt", "4b", 0.25, 0.2487, 0.7473]], "relaxed_in": "r²SCAN", "starting_structure": "a calculated one from the Open Quantum Materials Database"}, "values": {"magnetic_order": "antiferromagnetic", "kind_of_order_is_decided_in_this_method": false, "net_moment_μB_per_formula_unit": 0.0, "site_moments_μB": {"Ti1": [0.2, -0.2]}, "with_spin_orbit": {"sizes_of_spin_moments_μB": {"Ti": {"from": 0.0, "to": 0.19}}}, "without_it_on_the_same_k_points": {"sizes_of_spin_moments_μB": {"Ti": {"from": 0.0, "to": 0.19}}}, "list_of_orders": [{"order": "the ground state's order (spins opposed in half of the Ti1–Ti1 pairs at 2.53 Å and all at 5.07 Å)", "energy_meV_per_magnetic_atom": -2.4}, {"order": "spins opposed in half of the Ti1–Ti1 pairs at 2.53 Å and 3/4 at 5.07 Å", "energy_meV_per_magnetic_atom": -2.1}, {"order": "spins opposed in half of the Ti1–Ti1 pairs at 2.53 Å and none at 5.07 Å", "energy_meV_per_magnetic_atom": -1.5}, {"order": "spins opposed in half of the Ti1–Ti1 pairs at 2.53 Å and half at 5.07 Å", "energy_meV_per_magnetic_atom": -1.5}, {"order": "no moments", "energy_meV_per_magnetic_atom": 0}]}, "ground_state": {"method": "r²SCAN", "program": "dft", "energy_above_hull_meV_per_atom": 0}, "notes_on_the_results": {"notes": ["By their coarse meshes of k-points, the list's energies can be several meV off.", "The magnetic order is undecided, since the lowest states are too close to rank with confidence. The values are for one of them. Spins are opposed in half of the Ti1–Ti1 pairs at 2.53 Å. The spins form (120) layers 1.5 Å apart, two up and two down. Only some starts reach its moments, and DFT often gives such a metal moments that the real one lacks, so this one's may not be real.", "This is the lowest state found from 13 collinear starts. The list's distances and energies, per magnetic atom, are from rougher runs with fewer k-points, on the structure relaxed from parallel spins. With the two compared states relaxed and with the full k-points, this state lies 2.6 meV per magnetic atom below the state without moments. The list leaves out further states, from +1.2 up. The atoms that count as magnetic here are half of the Ti."]}}